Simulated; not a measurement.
{"formula": "AgCuF4", "space_group": "C2/c", "property": "relaxed structure and formation energy", "method": {"name": "r²SCAN+U (U = 3 eV on Cu)", "program": "dft", "known_error": "On oxides, oxysalts and halides of mono- and divalent Cu in our tests, each left out of the fit of its elements' energies, it missed measured formation enthalpies by 0.02 eV per atom on average. Its competing phases and elements may have used any of our builds. Put on one zero, their energies agreed within 0.13 meV per atom in nine of ten, but about one magnetic run in fifty ended in another state."}, "notes": ["A learned potential took the relaxation's first steps, and DFT finished it. No distortion of lower symmetry was looked for, except any that an order of spins or orbitals brings, so the crystal may be unstable against one.", "The hull is built from a list of measured and predicted phases of these elements, in the same method. Most of those were relaxed by a learned potential and then loosely by DFT, which in a few left the potential's cell as it was.", "The energies of the metals with a U, and of O₂, F₂ and Cl₂, each have a shift that is fitted to measured formation enthalpies.", "A label such as F1 counts that element's sites, in the structure's order.", "The formation energy is relative to fcc Ag, Cu's fitted energy and F₂'s fitted energy.", "r²SCAN+U can choose the wrong magnetic order, or give one to a crystal that really has none.", "Where Cu is beyond divalent, the gap and the moments can be false: r²SCAN with a U gave both to LaCuO₃, whose films are paramagnetic metals (Wang et al., arXiv:2504.07369, 2025)."], "caution": "Some of these results are doubtful; see the notes after them.", "values": {"formation_energy_eV_per_atom": -1.544, "energy_above_hull_meV_per_atom": 66, "band_gap_eV": 0.74, "gap_is_direct": false, "least_direct_gap_eV": 0.83, "density_g_per_cm3": 5.63, "volume_Å3_per_atom": 12.15, "magnetic_order": "ferrimagnetic", "kind_of_order_is_decided_in_this_method": true, "net_moment_μB_per_formula_unit": 0.0, "dimensions_of_bonding": 3, "is_polar": false, "nearest_neighbours_Å": {"Cu–F": 1.91, "Ag–F": 2.15}, "neighbours": {"Ag": "8 F (4 at 2.15, 2 at 2.52 and 2 at 2.62 Å)", "Cu": "6 F (2 at 1.91, 2 at 1.93 and 2 at 2.50 Å) [2 more F at 2.79 Å]", "F1": "1 Cu at 1.91 Å and 2 Ag at 2.15 and 2.52 Å", "F2": "2 Cu at 1.93 and 2.50 Å and 2 Ag at 2.15 and 2.62 Å"}, "shortest_distances_of_other_pairs_Å": {"Cu–Cu": 3.55, "Ag–Cu": 3.61, "Ag–Ag": 3.65}, "lowest_mixture_of_other_formulas": [{"formula": "AgF2", "space_group": "Pbca", "share_of_atoms": 0.5, "formation_energy_eV_per_atom": -1.342, "structure_is_from": "the Materials Project"}, {"formula": "CuF2", "space_group": "P2_1/c", "share_of_atoms": 0.5, "formation_energy_eV_per_atom": -1.878, "structure_is_from": "the Materials Project"}], "energy_above_that_mixture_meV_per_atom": 66}, "structure": {"cell": {"a": 7.22, "b": 10.409, "c": 5.261, "beta": 132.47}, "sites": [["Ag", "4e", 0, 0.1307, 0.25], ["Cu", "4e", 0, 0.6148, 0.25], ["F", "8f", 0.1473, 0.2623, 0.6629], ["F", "8f", 0.2314, 0.4931, 0.3178]], "relaxed_in": "r²SCAN+U (U = 3 eV on Cu)", "before_relaxation": {"source": "a calculated one from the Alexandria database", "space_group": "C2/c", "cell": {"a": 7.049, "b": 10.533, "c": 5.531, "beta": 128.84}, "sites": [["Ag", "4e", 0, 0.1339, 0.25], ["Cu", "4e", 0, 0.6083, 0.25], ["F", "8f", 0.1516, 0.2723, 0.6819], ["F", "8f", 0.2164, 0.4897, 0.3037]]}}, "notes_on_the_results": {"notes": ["Through its 8 F, Ag shares edges with 4 Ag and 4 Cu, and corners with 4 Cu. Through its 6 F, Cu shares edges with 4 Ag and 2 Cu, and corners with 4 Ag.", "Another structure of this formula, one built by analogy with a form of AgAuF₄, in space group I4/mcm, lies 27 meV per atom above the crystal.", "Occupations of the d shells' natural orbitals, out of 1 for each spin, with U = 3 eV on Cu: Cu, majority 0.99 × 4, 0.98 and minority 1.00 × 2, 0.99 × 2, 0.23.", "The electrons with a U may settle in several states, and this is the lowest that a search found in this cell.", "The band gap is indirect, from a point near k = (0.09, 0, 0.33) to a point near k = (0.37, 0, −0.22). Both edges of the gap belong to the spin of the negative moments. The least direct gap within one spin lies at a point near k = (0.04, 0, 0.28). Here k is in the reciprocal axes of the conventional cell.", "The crystal has moments on Ag, which has no U, and in our tests on such compounds the gap in r²SCAN+U was typically a third of HSE06's."]}, "run_times": {"relaxation_and_ground_state": ["The learned potential PET-MAD, first guess at the structure, which DFT may not use (12 atoms): 12 s on 4 vCPUs (AMD EPYC).", "r²SCAN+U single point, 9 runs (12 atoms): from 8 s (36 k-points, spin-polarised, light settings) to 30 s (128 k-points, spin-polarised, light settings) on 4 vCPUs, summing to 2.6 min.", "r²SCAN+U single point, 23 runs (spin-polarised): from 12 s to 19 s (both of those: 24 atoms, 64 k-points, light settings) on 16 vCPUs (AMD EPYC), summing to 5.7 min.", "r²SCAN+U search for the lowest filling of the orbitals, 2 runs (12 atoms, spin-polarised, light settings): 10 s (16 k-points) and 22 s (3×3×3 k-mesh) on 4 vCPUs (AMD EPYC).", "r²SCAN+U relaxation, 2 runs (12 atoms, spin-polarised): 13 s (128 k-points, 2 steps) and 49 s (288 k-points, 12 steps) on 16 vCPUs (AMD EPYC).", "r²SCAN+U single point, 2 runs (12 atoms, 128 k-points, spin-polarised, light settings): 37 to 50 s each on 4 vCPUs (AMD EPYC).", "r²SCAN+U single point (12 atoms, 168 k-points, spin-polarised, light settings): 16 s on 16 vCPUs (AMD EPYC).", "r²SCAN+U single point with band energies, 3 runs (12 atoms, 245 k-points, spin-polarised): from 12 s (bands at 33 k-points) to 23 s (bands at 264 k-points) on 16 vCPUs (AMD EPYC), summing to 47 s.", "Together these used 2.4 vCPU-hours."]}}